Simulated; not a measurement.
{"title": "I* + H* → HI(g), at the two atoms of one dimer (Si–I and Si–H) on otherwise Cl-covered Si(001)-2×1", "sort": "recombinative desorption", "process": "epitaxy on Si from the vapour, or its doping, pretreatment or contamination", "equation": "I* + H* → HI(g)", "surface": "Cl-covered Si(001)-2×1: rows of dimers, eight to a cell. Each dangling bond bears Cl, except at the reacting site. The site is the two atoms of one dimer (Si and Si), of which the first bears I and the second H. In the equation, * marks a group on the surface.", "series": [{"series": "recombinative desorption, as the reaction changes (crystal: Si; face: (001)-2×1; cover of the other sites: Cl; site: the two atoms of one dimer)", "what_changes": "the reaction", "here": "I* + H* → HI(g), at the two atoms of one dimer (Si–I and Si–H)"}, {"series": "recombinative desorption, as the cover of the other sites changes (reaction: I* + H* → HI(g); crystal: Si; face: (001)-2×1; at the two atoms of one dimer (Si–I and Si–H))", "what_changes": "the cover of the other sites", "here": "Cl"}, {"series": "recombinative desorption, as the crystal changes (reaction: I* + H* → HI(g); face: (001)-2×1; cover of the other sites: Cl; site: the two atoms of one dimer)", "what_changes": "the crystal", "here": "Si, at the two atoms of one dimer (Si–I and Si–H)"}, {"series": "recombinative desorption, as the site's atoms change (reaction: I* + H* → HI(g); crystal: Si; face: (001)-2×1; cover of the other sites: Cl; site: the two atoms of one dimer)", "what_changes": "the site's atoms", "here": "at the two atoms of one dimer (Si–I and Si–H)"}], "method": {"slab": "The slab has 7 atomic layers, and was built at the bulk's r²SCAN+rVV10 lattice constants. Its lowest two layers are held, as is the underside's ending of H. The top's reconstruction and cover were chosen, and weren't tested against others. For this record DFT relaxed all but the 64 held atoms of the slab's 160 (Si₁₁₂H₃₃ICl₁₄), in a periodic cell of 15.37 by 15.37 Å at 90° (2.36 nm²) that is 25 Å high. Any DFT that went into making the slab beforehand, as for its lattice constants, was done in our DFT code, another plane-wave PAW code.", "dft": "Plane-wave PAW DFT in VASP 6.6.1, with a cutoff of 500 eV, the single k-point (0.25, 0.25), Gaussian smearing of 0.02 eV and a dipole correction. Each gas is one molecule in a box, at the same cutoff. The PAW datasets are VASP's Cl_h, H_GW, I and Si, whose projectors are applied in real space on slabs. Structures were converged on r²SCAN+rVV10's own forces, to 0.03 eV/Å unless a doubt says otherwise, by our optimiser, in which a learned potential only chooses the next point. Each energy is then a single point from a fresh start, with its total moment held at a whole number. Where a closed shell on a slab had orbitals that polarise easily, or a narrow gap, a start with opposed moments was tried too, and a triplet if that won, if the gap was narrow or, in r²SCAN+rVV10, if one atom had filled and empty levels close together. A molecule with a small gap was tried at other total moments. Other methods began from r²SCAN+rVV10's moments, and on a slab kept an open shell's total. The lowest state is given, and that search can miss a lower one. The values in HSE06-D3(BJ), rev-vdW-DF2 and RPBE are such single points on r²SCAN+rVV10's structures, and not those methods' own minima or saddles. RPBE has no dispersion term, so can put a state that dispersion binds, as it does a large adsorbed molecule, far too high. Short launches in RPBE start each run, seed its spins, and print the charges of r²SCAN+rVV10's orbitals, which they then hold still. Their energies and forces, of which VASP can warn, aren't used.", "search": "Paths were searched with the potential PET-MAD (PET-MAD-S 1.6, learned from r²SCAN without spin), with D3(BJ) added. From 3 choices of reacting atoms it relaxed 95 poses with the bonds half made, tried to climb from 3 of them to saddles, and drove the bonds from 10 other starts, and found 11 paths, repeats included. 2 of the lowest paths were then tried in DFT. The record gives one that runs downhill from the gas if there is one, and otherwise the lowest, preferring those without side reactions. Each saddle has a negative curvature in DFT, and was followed down on both sides. A lower path, or another reaction altogether, may exist.", "clusters": "A value “on a cluster” is the slab's in HSE06-D3(BJ), plus the named method's less HSE06-D3(BJ)'s on H13ISi9, which is cut from each structure around the reacting atoms, with H on its 12 cut bonds. A gas is its own cluster. Those runs are PySCF's, all-electron and scalar-relativistic (X2C), with density fitting and no counterpoise correction. The functionals are in x2c-TZVPPall with added diffuse functions, and the VV10 and rVV10 terms are evaluated on densities that were converged without them. Whatever the cluster leaves out, such as most of a molecule's binding by dispersion, stays the hybrid's. As a test of the cut, the change from r²SCAN+rVV10 to HSE06-D3(BJ) in the barrier differs by 0.02 eV between cluster and slab, or 1% of that value. In six other cases, ωB97M-V's values on a cluster lay a mean 0.07 eV (6%) from its values on the whole slab in our DFT code, mostly binding more, and 0.19 eV (25%) for one adsorption.", "zero_point_terms": "They are harmonic, from the vibrations of 8 atoms at and around the reacting bonds, with all the others held. Each is for r²SCAN+rVV10's own states, and needn't suit a method whose value is between others. DFT's are from central differences of 0.03 Å, which soften the turning of an X–H, so that a free H₂'s or HF's reads up to about 200i cm⁻¹. "}, "known_errors": ["This sort of step missed our check against measurements. Against 6 measured barriers to the desorption of H₂ from Si, Ge and diamond, and of HCl and HBr from Ge, with zero-point terms added and the lowest of our mechanisms for each, r²SCAN+rVV10 was off by 0.33 eV on average (15% of their mean size), and too high in 4. On the same structures the error was 0.34 eV (15%) in HSE06-D3(BJ), 0.43 eV (19%) in rev-vdW-DF2, 0.49 eV (21%) in RPBE. Of 8 differences over 0.3 eV between those cases, r²SCAN+rVV10 had the right sign in 8, and was off by 0.63 eV (39%) on average. Most of the references rest on desorption peaks with an assumed prefactor, and are uncertain by about 15%. The largest misses, on diamond, are each for one mechanism. These checks, and any counts of repeated searches, are from calculations in our DFT code, another code. On our DFT code's structures for 81 cases, VASP's barriers and energies differed from that code's by a mean 0.016 eV in r²SCAN+rVV10 (1.4% of their mean size), by 0.009 eV or less in HSE06-D3(BJ) and RPBE (under 1%), and by 0.031 eV in rev-vdW-DF2 (3%). In the 38 quickest of 64 cases that were repeated whole, r²SCAN+rVV10's values differed by a median 0.013 eV (1%). But three of those searches ended with another path or site, and had values up to fourfold, or 1.5 eV, apart.", "In 94 random steps of this kind, a second search with two to four times the tries found a path more than 0.1 eV lower, or one with no barrier, in 6, where barriers averaged 1.0 eV. Six slower ones hadn't ended, and neither search can find a mechanism that wasn't among its routes.", "In our DFT code, a finer k-mesh moved barriers and reaction energies by under 0.01 eV on average (under 1%), and by 0.17 eV at most.", "Energies are electronic ones, extrapolated to no smearing, with no zero-point, thermal or entropy terms and no spin–orbit coupling. They hold for this slab and coverage, and the slab's size wasn't varied for this case."], "doubts": ["Some of these results are doubtful; see the notes after them."], "reacting_bonds": {"site_and_mechanism": "the two groups join and leave", "bonds_to_form": ["I159–H160"], "bonds_to_break": ["Si12–H160"], "bonds_free_to_break_or_stay": ["Si11–I159"]}, "outcome": "One saddle was found on the path. The path's largest rise is from the surface before the step to the products apart.", "values": [{"quantity": "barrier", "definition": "The energy of the saddle less that of the surface before the step.", "eV": {"r²SCAN+rVV10": 2.46, "HSE06-D3(BJ)": 2.4, "rev-vdW-DF2": 2.19, "RPBE": 2.23, "ωB97M-V on a cluster": 2.46}, "agreement": "The slab's 3 methods with dispersion span 0.27 eV, or 11% of r²SCAN+rVV10's value.", "zero_point_term_to_add_eV": {"r²SCAN+rVV10": -0.07}}, {"quantity": "reverse barrier", "definition": "The energy of the saddle less that of the path's end.", "eV": {"r²SCAN+rVV10": 0.1, "HSE06-D3(BJ)": 0.1, "rev-vdW-DF2": 0.12, "RPBE": 0.07, "ωB97M-V on a cluster": 0.09}, "agreement": "The slab's 3 methods with dispersion span 0.02 eV.", "zero_point_term_to_add_eV": {"r²SCAN+rVV10": -0.01}}, {"quantity": "largest rise", "definition": "Each method's own largest rise from one state to a later one, between the reactants and the products, among the states that it calculated. In r²SCAN+rVV10 it's from the surface before the step to the products apart.", "eV": {"r²SCAN+rVV10": 3.11, "HSE06-D3(BJ)": 3.19, "rev-vdW-DF2": 2.88, "RPBE": 2.31, "ωB97M-V on a cluster": 3.19}, "agreement": "The slab's 3 methods with dispersion span 0.31 eV, or 10% of r²SCAN+rVV10's value.", "zero_point_term_to_add_eV": {"r²SCAN+rVV10": -0.1}}, {"quantity": "reaction energy", "definition": "The energy of the products apart less that of the surface before the step. It's negative where the step releases energy. The surface after is the lowest of 3 relaxed forms.", "eV": {"r²SCAN+rVV10": 3.11, "HSE06-D3(BJ)": 3.19, "rev-vdW-DF2": 2.88, "RPBE": 2.31, "ωB97M-V on a cluster": 3.19}, "agreement": "The slab's 3 methods with dispersion agree on the sign, and span 0.31 eV, or 10% of r²SCAN+rVV10's value. RPBE, without dispersion, has the same sign as r²SCAN+rVV10.", "zero_point_term_to_add_eV": {"r²SCAN+rVV10": -0.1}}, {"quantity": "reaction energy before anything leaves", "definition": "The energy of the path's end less that of the surface before the step.", "eV": {"r²SCAN+rVV10": 2.37, "HSE06-D3(BJ)": 2.3, "rev-vdW-DF2": 2.08, "RPBE": 2.16, "ωB97M-V on a cluster": 2.37}, "agreement": "The slab's 3 methods with dispersion agree on the sign, and span 0.29 eV, or 12% of r²SCAN+rVV10's value. RPBE, without dispersion, has the same sign as r²SCAN+rVV10.", "zero_point_term_to_add_eV": {"r²SCAN+rVV10": -0.06}}, {"quantity": "desorption energy of what leaves", "definition": "The energy of the products apart less that of the path's end. It includes the surface's relaxation afterwards, and no barrier to it was searched for.", "eV": {"r²SCAN+rVV10": 0.74, "HSE06-D3(BJ)": 0.89, "rev-vdW-DF2": 0.8, "RPBE": 0.15, "ωB97M-V on a cluster": 0.83}, "agreement": "The slab's 3 methods with dispersion agree on the sign, and span 0.15 eV, or 20% of r²SCAN+rVV10's value. RPBE, without dispersion, has the same sign as r²SCAN+rVV10.", "zero_point_term_to_add_eV": {"r²SCAN+rVV10": -0.04}}], "rate_constants": {"about": "log₁₀ of rates in s⁻¹ over one saddle at one site, by harmonic transition-state theory. Each takes its method's energies, and r²SCAN+rVV10's quantum vibrations of the atoms that the zero-point terms cover, with those under 50 cm⁻¹ raised to that. The spread is that of the methods with dispersion. It isn't the whole error, since tunnelling, other paths, anharmonic motion and the other atoms' entropy are left out. None is given where a barrier is too low for the theory, or from a molecule that the method binds by under 3kT. They haven't been checked against measurements, and aren't rates of growth or etching.", "tables": [{"of": "From the surface before the step over the saddle. The products lie above this saddle, so the whole step can be far slower.", "rates": [{"celsius": 400, "log10_per_second": {"r²SCAN+rVV10": -4.4, "HSE06-D3(BJ)": -3.9, "rev-vdW-DF2": -2.4, "RPBE": -2.7, "ωB97M-V on a cluster": -4.4}, "spread_in_decades": 2.0}, {"celsius": 600, "log10_per_second": {"r²SCAN+rVV10": -0.2, "HSE06-D3(BJ)": 0.2, "rev-vdW-DF2": 1.4, "RPBE": 1.1, "ωB97M-V on a cluster": -0.2}, "spread_in_decades": 1.6}, {"celsius": 800, "log10_per_second": {"r²SCAN+rVV10": 2.5, "HSE06-D3(BJ)": 2.8, "rev-vdW-DF2": 3.7, "RPBE": 3.5, "ωB97M-V on a cluster": 2.5}, "spread_in_decades": 1.2}, {"celsius": 1000, "log10_per_second": {"r²SCAN+rVV10": 4.3, "HSE06-D3(BJ)": 4.5, "rev-vdW-DF2": 5.3, "RPBE": 5.2, "ωB97M-V on a cluster": 4.3}, "spread_in_decades": 1.0}]}, {"of": "Backwards from the path's end over the saddle. The molecule can desorb instead, so this doesn't rank gases by how readily they react.", "rates": [{"celsius": 400, "log10_per_second": {"r²SCAN+rVV10": null, "HSE06-D3(BJ)": null, "rev-vdW-DF2": 12.2, "RPBE": null, "ωB97M-V on a cluster": null}}]}]}, "notes": ["HSE06-D3(BJ)'s exact exchange is on VASP's coarser grid (PRECFOCK = Fast). "], "states": {"about": "All of these are r²SCAN+rVV10's, unless a key names another method. An atom's number is its place in the cell, and a bonded neighbour is any atom within about 1.3 times the sum of the covalent radii, which at a saddle can be a mere contact. Energies count from the surface before the step, with any arriving gas far away. An imaginary wavenumber is from DFT's curvature along a direction that the optimiser's model gave, so its size is roughly a lower limit. Stiff vibrations are the harmonic ones above 1300 cm⁻¹, of the atoms around the reacting bonds alone. A slab's gap and edges are those of the whole thin slab at its k-points, surface states and underside included, so they aren't the material's own. Those points omit Γ, so they can overstate even the slab's gap, and serve only to compare states. Where a molecule has no bound empty level, its LUMO is a state of its box. The dipole is the whole cell's, and is positive where its positive end is on top. Bader's charges are left out where their basins were doubtful, and on a slab with covalent bonds between like atoms, where their signs can mislead. Hirshfeld's are on another scale, and are usually several times smaller. ", "in_order": [{"state": "the surface before the step", "is": "a minimum", "energy_eV": 0.0, "lengths_Å": {"I159–H160": 3.85, "Si12–H160": 1.49, "Si11–I159": 2.45}, "stiff_vibrations_per_cm": [2190], "bonded_neighbours_Å": {"Si11": "Si23 2.36, Si27 2.36, Si12 2.41, I159 2.45", "Si12": "H160 1.49, Si28 2.35, Si24 2.35, Si11 2.41", "I159": "Si11 2.45", "H160": "Si12 1.49"}, "hirshfeld_charges_e": {"Si11": 0.06, "Si12": 0.07, "I159": -0.02, "H160": -0.06}, "gap_eV": {"r²SCAN+rVV10": 1.84, "HSE06-D3(BJ)": 2.29}, "band_edges_from_the_vacuum_eV": {"r²SCAN+rVV10": {"highest_filled": -6.29, "lowest_empty": -4.44}, "HSE06-D3(BJ)": {"highest_filled": -6.62, "lowest_empty": -4.33}}, "dipole_e_Å": -1.06}, {"state": "the path's start", "is": "a minimum", "energy_eV": 0.0, "lengths_Å": {"I159–H160": 3.83, "Si12–H160": 1.49, "Si11–I159": 2.45}}, {"state": "the saddle", "is": "a saddle", "energy_eV": 2.46, "lengths_Å": {"I159–H160": 1.62, "Si12–H160": 3.5, "Si11–I159": 2.8}, "angles_deg": {"Si12–H160–I159": 96, "Si11–I159–H160": 88}, "stiff_vibrations_per_cm": [2261], "bonded_neighbours_Å": {"Si11": "Si27 2.35, Si23 2.35, Si12 2.39, I159 2.80", "Si12": "Si11 2.39, Si24 2.39, Si28 2.39", "I159": "H160 1.62, Si11 2.80", "H160": "I159 1.62"}, "hirshfeld_charges_e": {"Si11": 0.06, "Si12": -0.1, "I159": 0.25, "H160": 0.07}, "gap_eV": {"r²SCAN+rVV10": 1.43, "HSE06-D3(BJ)": 1.83}, "dipole_e_Å": -0.71}, {"state": "the path's end", "is": "a minimum", "energy_eV": 2.37, "lengths_Å": {"I159–H160": 1.66, "Si12–H160": 4.32, "Si11–I159": 2.74}, "stiff_vibrations_per_cm": [1839], "bonded_neighbours_Å": {"Si11": "Si23 2.36, Si27 2.36, Si12 2.39, I159 2.74", "Si12": "Si11 2.39, Si24 2.39, Si28 2.39", "I159": "H160 1.66, Si11 2.74", "H160": "I159 1.66"}, "hirshfeld_charges_e": {"Si11": 0.06, "Si12": -0.1, "I159": 0.23, "H160": 0.03}, "gap_eV": {"r²SCAN+rVV10": 1.4, "HSE06-D3(BJ)": 1.79}, "dipole_e_Å": -0.76}, {"state": "the surface after the step", "is": "a minimum", "bonded_neighbours_Å": {"Si11": "Si12 2.30, Si27 2.38, Si23 2.38", "Si12": "Si11 2.30, Si24 2.33, Si28 2.33"}, "hirshfeld_charges_e": {"Si11": -0.05, "Si12": 0.11}, "gap_eV": {"r²SCAN+rVV10": 1.16, "HSE06-D3(BJ)": 1.55}, "band_edges_from_the_vacuum_eV": {"r²SCAN+rVV10": {"highest_filled": -6.06, "lowest_empty": -4.9}, "HSE06-D3(BJ)": {"highest_filled": -6.3, "lowest_empty": -4.75}}, "dipole_e_Å": -1.1}, {"state": "the leaving gas", "is": "a molecule of HI", "lengths_Å": {"I159–H160": 1.61}, "stiff_vibrations_per_cm": [2345], "bonded_neighbours_Å": {"I159": "H160 1.61", "H160": "I159 1.61"}, "hirshfeld_charges_e": {"I159": -0.04, "H160": 0.04}, "homo_lumo_gap_eV": {"r²SCAN+rVV10": 5.61, "HSE06-D3(BJ)": 6.19}}]}, "structures": {"about": "Positions in Å of the reacting groups and the atoms that hold them, with the vacuum along +z. The slab is periodic in its plane, so two bonded atoms may be printed a cell apart. The minima and saddles are r²SCAN+rVV10's.", "the path's start": "Si11 8.43 7.69 14.98; Si12 10.84 7.69 14.99; Si23 7.78 5.77 13.77; Si24 11.43 5.77 13.75; Si27 7.78 9.61 13.77; Si28 11.43 9.60 13.75; I159 7.63 7.69 17.31; H160 11.36 7.69 16.38", "the saddle": "Si11 8.69 7.69 14.75; Si12 11.01 7.69 15.29; Si23 7.80 5.75 13.75; Si24 11.41 5.86 13.81; Si27 7.80 9.62 13.75; Si28 11.41 9.51 13.80; I159 7.56 7.69 17.32; H160 8.77 8.66 17.80", "the path's end": "Si11 8.70 7.67 14.78; Si12 11.03 7.68 15.30; Si23 7.81 5.76 13.73; Si24 11.42 5.86 13.80; Si27 7.81 9.59 13.73; Si28 11.42 9.50 13.80; I159 7.50 7.71 17.25; H160 7.56 9.38 17.24"}, "notes_on_the_results": {"doubts": ["At the saddle none of the step's own bonds is clearly forming or breaking: each is either well beyond a bond's length or little changed by the unstable mode, in which H160 moves most. So it's either a very loose saddle or that of another motion on the way, such as a group's turning. Values that rest on it are this path's, and a better path may lie lower."]}, "run_times": ["relaxations with the learned potential PET-MAD and D3(BJ) (160 atoms): 45 s on 8 vCPUs (AMD EPYC).", "search for the step's paths with the learned potential PET-MAD and D3(BJ) (160 atoms): 3,926 s on 16 vCPUs (AMD EPYC).", "single points of a molecule or a capped cluster in HSE06-D3(BJ), ωB97M-V, r²SCAN+rVV10, in a triple-zeta basis, in PySCF, 3 runs (23 atoms): 240 to 483 s each on 16 vCPUs (AMD EPYC).", "single points of a molecule or a capped cluster in HSE06-D3(BJ), ωB97M-V, r²SCAN+rVV10, in a triple-zeta basis, in PySCF, 2 runs (2 to 21 atoms): 9 to 251 s each on 8 vCPUs (AMD EPYC, Intel Xeon)."]}